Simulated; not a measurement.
{"formula": "K2TlPaF8", "space_group": "I-4m2", "property": "Bader charges", "method": {"name": "r²SCAN, with Bader's analysis of the density", "program": "our DFT code", "known_error": "In our tests on over 100 crystals, our DFT code's and VASP's mean charges of an element differed by 0.01 e in the median, and by about 0.3 e at most, in perchlorates, where our DFT code's match a calculation with all the electrons."}, "notes": ["A Bader charge is not an oxidation state: in a salt it's usually smaller, and in an alloy it also counts how the atoms share the space.", "Our own script averages the atoms' charges, and gives any maximum of the density on a bond between two like atoms of a non-metal or metalloid to those atoms.", "The values leave out spin–orbit coupling.", "The remaining notes are on the crystal's structure and ground state.", "Few compounds of Pa have been made, so a missing competing phase is likelier than usual.", "Where empty 5f levels set the gap, that in r²SCAN can be far narrower than a hybrid functional's, and we haven't tested it against measurement.", "With spin–orbit coupling a gap in r²SCAN is usually too narrow, so it needn't be nearer the real one than the gap without."], "values": {"mean_charges_e": {"K": 0.91, "Tl": 0.91, "Pa": 3.28, "F": -0.75}, "mean_basin_volumes_Å3": {"K": 19.3, "Tl": 28.2, "Pa": 14.9, "F": 15.6}}, "structure": {"cell": {"a": 5.959, "c": 12.144}, "sites": [["K", "2a", 0, 0, 0], ["K", "2c", 0, 0.5, 0.25], ["Tl", "2b", 0, 0, 0.5], ["Pa", "2d", 0, 0.5, 0.75], ["F", "16j", 0.2123, 0.2824, 0.8553]], "relaxed_in": "r²SCAN", "starting_structure": "a calculated one from the Alexandria database"}, "ground_state": {"method": "r²SCAN", "program": "our DFT code", "energy_above_hull_meV_per_atom": 6, "magnetic_order": "none"}, "notes_on_the_results": {"notes": ["The basins leave out 4% of the cell, where the density is under 0.001 electrons per bohr³."]}, "run_times": {"this_property": ["Our DFT code, r²SCAN single point with Bader charges (12 atoms, 200 k-points): 28 s on 4 vCPUs (Intel Xeon)."]}}